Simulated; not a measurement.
{"formula": "C13H14O2S2", "space_group": "P-1", "property": "Bader charges", "method": {"name": "r²SCAN+rVV10, with Bader's analysis of the density", "program": "our DFT code", "known_error": "In our tests on over 100 crystals, our DFT code's and VASP's mean charges of an element differed by 0.01 e in the median, and by about 0.3 e at most, in perchlorates, where our DFT code's match a calculation with all the electrons."}, "notes": ["Sites are numbered by element in the order of the structure's list, and are given only where an element's atoms differ by 0.05 e or more.", "A Bader charge is not an oxidation state: in a salt it's usually smaller, and in an alloy it also counts how the atoms share the space.", "Our own script averages the atoms' charges, and gives any maximum of the density on a bond between two like atoms of a non-metal or metalloid to those atoms.", "The remaining notes are on the crystal's structure and ground state.", "In a crystal of molecules, the gap in r²SCAN+rVV10 was typically 35 to 45% narrower than by G₀W₀ in our tests."], "values": {"mean_charges_e": {"C": 0.08, "H": 0.07, "O": -1.19, "S": 0.19}, "charges_of_unlike_sites_e": {"C1": -0.02, "C2": -0.03, "C3": -0.05, "C4": -0.07, "C5": 0.99, "C6": -0.04, "C7": -0.05, "C8": -0.01, "C9": -0.06, "C10": -0.15, "C11": -0.32, "C12": 1.01, "C13": -0.17, "H1": 0.07, "H2": 0.04, "H3": 0.1, "H4": 0.07, "H5": 0.02, "H6": 0.09, "H7": 0.09, "H8": 0.06, "H9": 0.05, "H10": 0.08, "H11": 0.04, "H12": 0.06, "H13": 0.1, "H14": 0.09, "S1": 0.25, "S2": 0.12}, "mean_basin_volumes_Å3": {"C": 10.1, "H": 6.1, "O": 17.8, "S": 24.4}}, "structure": {"cell": {"a": 7.736, "b": 8.776, "c": 9.641, "alpha": 77.93, "beta": 70.46, "gamma": 84.05}, "sites": [["C", "2i", 0.0003, 0.303, 0.1064], ["C", "2i", 0.0613, 0.198, 0.0088], ["C", "2i", 0.097, 0.3155, 0.2015], ["C", "2i", 0.1406, 0.0984, 0.6061], ["C", "2i", 0.178, 0.2698, 0.5668], ["C", "2i", 0.2187, 0.104, 0.0065], ["C", "2i", 0.2547, 0.2215, 0.2002], ["C", "2i", 0.2904, 0.3343, 0.4148], ["C", "2i", 0.314, 0.1153, 0.1024], ["C", "2i", 0.32, 0.6808, 0.1137], ["C", "2i", 0.3381, 0.4872, 0.3714], ["C", "2i", 0.3597, 0.228, 0.3022], ["C", "2i", 0.4013, 0.7888, 0.3926], ["H", "2i", -0.011, 0.1899, 0.9322], ["H", "2i", 0.0197, 0.0756, 0.7051], ["H", "2i", 0.0492, 0.3978, 0.2769], ["H", "2i", 0.1221, 0.6237, 0.8915], ["H", "2i", 0.1213, 0.0566, 0.5134], ["H", "2i", 0.186, 0.6299, 0.151], ["H", "2i", 0.2579, 0.0314, 0.6307], ["H", "2i", 0.2655, 0.0228, 0.9294], ["H", "2i", 0.3084, 0.7911, 0.1513], ["H", "2i", 0.3773, 0.6994, -0.008], ["H", "2i", 0.3213, 0.8721, 0.3356], ["H", "2i", 0.4363, 0.0436, 0.1038], ["H", "2i", 0.426, 0.8396, 0.478], ["H", "2i", 0.4685, 0.2412, 0.6873], ["O", "2i", 0.114, 0.3541, 0.6608], ["O", "2i", 0.4945, 0.1414, 0.303], ["S", "2i", 0.2743, 0.6169, 0.495], ["S", "2i", 0.4771, 0.544, 0.1831]], "relaxed_in": "r²SCAN+rVV10", "starting_structure": "a measured one from the Crystallography Open Database"}, "ground_state": {"method": "r²SCAN+rVV10", "program": "our DFT code", "energy_above_hull_meV_per_atom": 188, "magnetic_order": "none"}, "notes_on_the_results": {"notes": ["The remaining notes are on the crystal's structure and ground state.", "Its volume ends 5% smaller than in the measured structure from which it began. The calculation leaves out thermal and zero-point expansion."]}, "run_times": {"this_property": ["Our DFT code, r²SCAN+rVV10 single point with Bader charges (62 atoms, 75 k-points): 37 s on 16 vCPUs (Intel Xeon)."]}}